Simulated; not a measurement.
{"material": "A free film of body-centred tetragonal (P4₂/mnm) GaN with (100) faces, 8 layers of cations thick, at its crystal's own lattice, bare", "series": ["A free film of body-centred tetragonal (P4₂/mnm) GaN with (100) faces, at its crystal's own lattice, bare. What changes is the thickness.", "A free film of a compound in the phase body-centred tetragonal (P4₂/mnm) with (100) faces, 8 layers of cations thick, at its crystal's own lattice, bare. What changes is the compound."], "method": "Plane-wave PAW DFT in VASP 6.6.1, with static nuclei and a 600 eV cutoff, on a neutral periodic film of Ga16N16 with 14 Å of vacuum and a dipole correction. It was cut from the crystal's r²SCAN+rVV10 structure (indexed on a cell of 5.469, 5.469 and 3.188 Å at 90.0°, 90.0° and 90.0°), with a face of 3.188 × 5.469 Å at 90.0°. Energies are on a 3×3 k-mesh that is shifted off Γ. Levels are on a 6×4 one with Γ, which can miss a band's edge, and so are HSE06's energies, as differences from r²SCAN+rVV10's. One-shot HSE06 is HSE06's energy and levels on r²SCAN+rVV10's orbitals, without self-consistency. There is no vibrational energy, substrate or electrode. The learned potential PET-MAD, with an electrostatic term of ours, relaxed 264 arrangements of a face on 2 cuts of the crystal, with the inside held, and then 22 whole films. With its steps, r²SCAN+rVV10 relaxed 1 structure. No larger cell was searched, and no other phase unless the film fell into it. Every atom was free, with no symmetry. The other functionals' values are single points on that structure and on its crystal's. By our own marks, a film keeps its phase if at most a twentieth of its middle layers' bonds break, as few are new, and as vectors they lie within 0.35 Å of the crystal's on average. A bond that moves by over 1.2 Å counts as broken.", "known_errors": ["r²SCAN+rVV10's bare surface energies, as means over Wulff shapes, against 17 measured on oxides, nearly all by calorimetry on powders: 28% off on average (our mark is 25%), and 7 are too large in size; the changes between them are 79% off (mark 50%), and 37 of 49 go the right way. This missed our marks. The measurements disagree too: monoclinic ZrO2 has 3.45 J/m² by its heat of solution (Radha et al., 2009), and 1.93 by that of adsorbing water (Drazin and Castro, 2015).", "r²SCAN+rVV10's shifts of the outer atoms, against 18 from diffraction on TiO2, Al2O3, MgO and ZnO: 64% off on average (our mark is 40%), and 12 are too large in size; 16 of 18 have the right sign. This missed our marks.", "The crystals' ionisation energies in HSE06, one-shot or self-consistent, against 9 from photoemission on oxides and GaN: 7% off on average (our mark is 10%), and 3 are too large in size; the changes between them are 71% off (mark 50%), and 24 of 27 go the right way. This missed our marks.", "A search with twice the effort, from another seed, found a lower form, by over 0.02 J/m², in 0 of 40 bare films that keep their phase. The largest gain was 0.00 J/m², or 0% of their mean surface energy.", "The records give the forms so found, but a film with no such start may have missed as much.", "In PBEsol, Quantum ESPRESSO's energies for each area differ from VASP's by 1.1% on average, in 82 of our bare films.", "On average over the 22 of our bare GaN films that had both, one-shot HSE06 differs from self-consistent HSE06 by 0.2% in the energy for each area, +0.15 eV (+2.4%) in the ionisation energy and -0.00 eV (-0.1%) in the gap."], "thickness_at_the_crystal's_density_nm": 2.19, "r²SCAN+rVV10_phase": "Of the 40 bonds that its middle has as cut, it has broken 0, and it has made 0 new. As vectors they lie 0.02 Å from the crystal's. The coordination there is 4.0. So it keeps its phase.", "energies": {"about": "The film's energy over that of its crystal, for the area of its two faces, so it's their mean.", "surface_energy_J_per_m2": {"r²SCAN+rVV10": 1.49, "r²SCAN": 1.295, "PBEsol": 1.21, "LDA": 1.326, "one-shot HSE06": 1.201, "spread_as_percent_of_the_main_value": 19}, "the_compound's_usual_phase": "wurtzite (P6₃mc)", "the_film's_energy_over_that_phase's_crystal_meV_per_cation": {"r²SCAN+rVV10": 328.6, "r²SCAN": 289.0, "PBEsol": 278.8, "LDA": 305.3, "one-shot HSE06": 267.4}, "its_own_crystal's_part_of_that_meV_per_cation": {"r²SCAN+rVV10": 125.9, "r²SCAN": 112.8, "PBEsol": 114.1, "LDA": 124.9, "one-shot HSE06": 104.0}}, "r²SCAN+rVV10_stress": {"about": "The film's stress beyond its crystal's, as the mean of its two faces. It's positive where a face would shrink, and x is along the cell's first axis.", "surface_stress_N_per_m": {"xx": -1.37, "yy": -1.42, "xy": 0.0}}, "levels_eV": {"the_top's_vacuum_over_the_bottom's": {"r²SCAN+rVV10": 0.0, "r²SCAN": 0.0, "PBEsol": 0.0, "LDA": 0.0}, "about_the_edges": "Against the vacuum beside each face. The film's own edges are its last filled and first empty levels, wherever in the film they lie. The crystal's edges are those of the bulk, placed by the mean potential at the middle layers' cations, so they leave out surface states and confinement.", "the_film's_own_edges": {"r²SCAN+rVV10": {"top": {"ionisation_energy": 5.85, "electron_affinity": 3.62}, "bottom": {"ionisation_energy": 5.85, "electron_affinity": 3.62}, "gap": 2.23}, "one-shot HSE06": {"top": {"ionisation_energy": 6.4, "electron_affinity": 3.3}, "bottom": {"ionisation_energy": 6.4, "electron_affinity": 3.3}, "gap": 3.1}}, "the_crystal's_edges": {"r²SCAN+rVV10": {"top": {"ionisation_energy": 5.94, "electron_affinity": 3.67}, "bottom": {"ionisation_energy": 5.94, "electron_affinity": 3.66}, "gap": 2.28}, "one-shot HSE06": {"top": {"ionisation_energy": 6.48, "electron_affinity": 3.33}, "bottom": {"ionisation_energy": 6.48, "electron_affinity": 3.33}, "gap": 3.15}}}, "r²SCAN+rVV10_structure": {"about": "Coordinations are Hoppe's effective ones, with their weighted bond lengths. An anion's charge is Bader's, with its hydrogens'. A face's anions are those down to 1.2 Å under its outer layer of cations.", "space_group_within_0.05_A": "P2/m", "its_cut_leaves_two_like_faces": true, "the_crystal": {"coordination": 4.0, "bond_A": 1.946, "bader_charge_e": 1.63, "anions": ["4 N on 4 cations at 1.95 Å, -1.63 e"]}, "layers_of_cations_from_the_top": {"coordination": [3.4, 3.9, 4.0, 4.0, 4.0, 4.0, 3.9, 3.4], "bond_A": [1.896, 1.941, 1.945, 1.945, 1.945, 1.945, 1.941, 1.896], "bader_charge_e": [1.6, 1.63, 1.63, 1.63, 1.63, 1.63, 1.63, 1.6]}, "spacings_between_them_A": [2.62, 2.709, 2.727, 2.73, 2.727, 2.709, 2.619], "their_changes_from_the_crystal's_percent": [-4.2, -0.9, -0.3, -0.2, -0.3, -0.9, -4.2], "each_face's_anions_and_any_foreign_ones_inside": {"top": ["1 N on 3 cations at 1.85 Å, -1.56 e", "1 N on 4 cations at 1.95 Å, -1.61 e"], "bottom": ["1 N on 3 cations at 1.85 Å, -1.56 e", "1 N on 4 cations at 1.95 Å, -1.61 e"]}, "cell_A": [[3.188, 0.0, 0.0], [0.0, 5.469, 0.0], [0.0, 0.0, 33.7]], "fractional_positions": {"N": "0.5036 0.1814 0.7920; 0.0036 0.6828 0.7731; 0.0035 0.3210 0.7127; 0.5036 0.8210 0.6920; 0.5036 0.1841 0.6321; 0.0036 0.6844 0.6109; 0.0046 0.3208 0.5512; 0.5045 0.8207 0.5298; 0.5056 0.1848 0.4702; 0.0054 0.6847 0.4488; 0.0071 0.3207 0.3891; 0.5070 0.8208 0.3679; 0.5083 0.1826 0.3080; 0.0081 0.6823 0.2873; 0.0089 0.3206 0.2268; 0.5089 0.8220 0.2080", "Ga": "0.5035 0.8526 0.7853; 0.0036 0.3211 0.7738; 0.0035 0.6735 0.7124; 0.5035 0.1835 0.6911; 0.5036 0.8243 0.6328; 0.0036 0.3225 0.6100; 0.0045 0.6823 0.5520; 0.5046 0.1825 0.5290; 0.5053 0.8229 0.4710; 0.0056 0.3232 0.4480; 0.0069 0.6826 0.3900; 0.5072 0.1807 0.3671; 0.5081 0.8201 0.3089; 0.0083 0.3297 0.2875; 0.0088 0.6823 0.2262; 0.5089 0.1508 0.2147"}}, "run_times": ["a crystal's r²SCAN+rVV10 relaxation in VASP, with steps from PET-MAD (8 atoms): 533 s on 16 vCPUs (AMD EPYC).", "a search of the faces with the learned potential PET-MAD, 3 runs (32 atoms): 94 to 189 s each on 16 vCPUs (Intel Xeon).", "a film's r²SCAN+rVV10 relaxation in VASP, with steps from PET-MAD (32 atoms): 1,064 s on 16 vCPUs (Intel Xeon).", "relaxations with the learned potential PET-MAD (32 atoms): 15 s on 8 vCPUs (AMD EPYC).", "a film's single points in VASP, in r²SCAN+rVV10, r²SCAN, PBEsol and the LDA, with Bader's charges by critic2 (32 atoms): 654 s on 16 vCPUs (AMD EPYC).", "a film's one-shot HSE06 single point in VASP, after one in r²SCAN+rVV10 (32 atoms): 1,847 s on 16 vCPUs (AMD EPYC).", "a crystal's single points in VASP, in r²SCAN+rVV10, r²SCAN, PBEsol and the LDA, with Bader's charges by critic2, 2 runs (4 to 8 atoms): 286 to 343 s each on 8 vCPUs (AMD EPYC).", "a crystal's one-shot HSE06 single point in VASP, after one in r²SCAN+rVV10, 2 runs (8 atoms): 201 to 364 s each on 16 vCPUs (Intel Xeon).", "a crystal's single points in VASP, in r²SCAN+rVV10, r²SCAN, PBEsol and the LDA, with Bader's charges by critic2 (8 atoms): 393 s on 16 vCPUs (AMD EPYC).", "a crystal's r²SCAN+rVV10 relaxation in VASP, with steps from PET-MAD (4 atoms): 391 s on 8 vCPUs (AMD EPYC).", "a crystal's one-shot HSE06 single point in VASP, after one in r²SCAN+rVV10 (4 atoms): 320 s on 8 vCPUs (AMD EPYC)."]}